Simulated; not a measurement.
{"formula": "Ba3ErRu2O9", "space_group": "P6_3/mmc", "property": "magnetic ground state among collinear orders", "method": {"name": "r²SCAN", "program": "our DFT code", "known_error": "On insulators without a U in our tests, it told rightly whether a magnet has a net moment or is an antiferromagnet in 124 of 135, missed measured ordered moments by 0.4 μB on average, and gave an order to 9 of 22 that really have none. Its competing phases and elements may have used one too. Put on one zero, their energies agreed within 0.13 meV per atom in nine of ten, but about one magnetic run in fifty ended in another state."}, "notes": ["The moments are spins alone, and a site's is that within a sphere whose radius is about 0.4 of its atom's shortest bond. That holds only a third to three quarters of a 4d or 5d ion's spin.", "A label such as O1 counts that element's sites, in the structure's order.", "Er is calculated as trivalent, with its 4f electrons held in the core, so their moment and levels are left out. Its PAW file is pslibrary's, regenerated with an added f projector that was set by agreement with VASP."], "caution": "Some of these results are doubtful; see the notes after them.", "values": {"magnetic_order_without_4f_moments": "antiferromagnetic", "kind_of_order_is_decided_in_this_method": true, "net_moment_without_4f_moments_μB_per_formula_unit": 0.0, "site_moments_without_4f_moments_μB": {"Ru": [1.36, -1.36], "O1": [0.09, -0.09], "O2": [0.12, -0.12]}, "list_of_orders": [{"order": "the ground state's order (spins opposed in none of the Ru–Ru pairs at 2.56 Å and all at 5.76 Å)", "energy_meV_per_magnetic_atom": -19.4}, {"order": "spins opposed in none of the Ru–Ru pairs at 2.56 Å and 2/3 at 5.76 Å", "energy_meV_per_magnetic_atom": -18.4}, {"order": "spins opposed in none of the Ru–Ru pairs at 2.56 Å and 1/3 at 5.76 Å", "energy_meV_per_magnetic_atom": -11.8}, {"order": "parallel spins", "energy_meV_per_magnetic_atom": 0}, {"order": "spins opposed in all of the Ru–Ru pairs at 2.56 Å and none at 5.76 Å", "energy_meV_per_magnetic_atom": 72}]}, "structure": {"cell": {"a": 5.895, "c": 14.387}, "sites": [["Ba", "2b", 0, 0, 0.25], ["Ba", "4f", "1/3", "2/3", 0.0967], ["Er", "2a", 0, 0, 0], ["Ru", "4f", "1/3", "2/3", 0.6612], ["O", "6h", 0.5111, 0.0222, 0.25], ["O", "12k", 0.175, 0.35, 0.5877]], "relaxed_in": "r²SCAN", "starting_structure": "a measured one from the Crystallography Open Database"}, "ground_state": {"method": "r²SCAN", "program": "our DFT code", "energy_above_hull_meV_per_atom": 0}, "notes_on_the_results": {"notes": ["By their coarse meshes of k-points, the list's energies can be several meV off.", "Spins are parallel out to 2.55 Å, and opposed in all of the Ru–Ru pairs at 5.75 Å and in none at 5.90 Å. The spins form alternating (100) layers, 1.7 to 3.4 Å apart.", "This is the lowest state found from ten collinear starts. The list's distances and energies, per Ru, are from rougher runs with fewer k-points, on the structure relaxed from parallel spins. With the two compared states relaxed and with the full k-points, this state lies 19.5 meV per Ru below parallel spins. The list leaves out further states, from +45 up. In the list, the state at +72 is a metal.", "Without a U, the gap in r²SCAN of a compound with moments on an open d shell can be several times too narrow.", "The ground state leaves out spin–orbit coupling, which is strong on Ru, and can change or remove the moments, and with them the order and any gap."]}}